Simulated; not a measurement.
{"formula": "K5La4Si4O16F", "space_group": "I-4", "property": "electric field gradients and quadrupole couplings", "method": {"name": "r²SCAN", "program": "dft", "known_error": "In our tests on 74 crystals, 83 quadrupole couplings of various elements lay typically 10% from the measured ones, and within 25% four times in five, though small ones can be far off."}, "notes": ["The gradients are for atoms at rest. Vzz is the tensor's principal value of largest size. A coupling is the size of eQVzz/h, for the isotope's tabulated quadrupole moment Q (Stone, IAEA, INDC(NDS)-0833, 2021). A site's number counts its element's sites in the structure's order.", "The remaining notes are on the crystal's structure and ground state.", "The gap in r²SCAN is typically 20 to 30% too narrow, by our tests."], "caution": "Some of these results are doubtful; see the notes after them.", "values": {"sites": {"K1": {"Vzz_1e21_V_per_m2": -0.95, "asymmetry": 0.0, "isotope": "39K", "quadrupole_coupling_size_MHz": 1.38, "highest_NQR_line_MHz": 0.69}, "K2": {"Vzz_1e21_V_per_m2": -0.58, "asymmetry": 0.26, "isotope": "39K", "quadrupole_coupling_size_MHz": 0.852, "highest_NQR_line_MHz": 0.431}, "La": {"Vzz_1e21_V_per_m2": 10.0, "asymmetry": 0.97, "isotope": "139La", "quadrupole_coupling_size_MHz": 50.0, "highest_NQR_line_MHz": 9.63}, "Si": {"Vzz_1e21_V_per_m2": 0.75, "asymmetry": 0.29}, "O1": {"Vzz_1e21_V_per_m2": 3.72, "asymmetry": 0.28, "isotope": "17O", "quadrupole_coupling_size_MHz": 2.3, "highest_NQR_line_MHz": 0.681}, "O2": {"Vzz_1e21_V_per_m2": 3.94, "asymmetry": 0.32, "isotope": "17O", "quadrupole_coupling_size_MHz": 2.44, "highest_NQR_line_MHz": 0.717}, "O3": {"Vzz_1e21_V_per_m2": 3.7, "asymmetry": 0.23, "isotope": "17O", "quadrupole_coupling_size_MHz": 2.29, "highest_NQR_line_MHz": 0.68}, "O4": {"Vzz_1e21_V_per_m2": 2.81, "asymmetry": 0.41, "isotope": "17O", "quadrupole_coupling_size_MHz": 1.74, "highest_NQR_line_MHz": 0.506}, "F": {"Vzz_1e21_V_per_m2": -2.86, "asymmetry": 0.0}}}, "structure": {"cell": {"a": 12.515, "c": 5.537}, "sites": [["K", "2a", 0, 0, 0], ["K", "8g", 0.0928, 0.3971, 0.4996], ["La", "8g", 0.1179, 0.8147, 0.5141], ["Si", "8g", 0.1035, 0.2456, 0.0078], ["O", "8g", 0.0364, 0.2062, 0.245], ["O", "8g", 0.0494, 0.199, 0.7608], ["O", "8g", 0.1149, 0.3758, 0.9963], ["O", "8g", 0.1995, 0.7752, 0.9549], ["F", "2b", 0, 0, 0.5]], "relaxed_in": "r²SCAN", "starting_structure": "a calculated one from the Materials Project"}, "ground_state": {"method": "r²SCAN", "program": "dft", "energy_above_hull_meV_per_atom": 0, "magnetic_order": "none"}, "notes_on_the_results": {"notes": ["Where the asymmetry is near 1, Vzz's sign and axis say little."]}, "run_times": {"this_property": ["r²SCAN single point with electric field gradients (30 atoms, 81 k-points): 14 s on 16 vCPUs (AMD EPYC)."]}}